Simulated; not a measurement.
{"series": "CCHCHCHCHO* + O* → CCHCHCHCO* + OH*, on the clean faces of conductors", "what_changes": "the face", "about": "These values are gathered from the members' own records, and the series may have further members that aren't given here. A pair of members is compared in the methods that have both. The methods disagree on it if two put it in opposite orders, each by more than any stated margin, and it's otherwise too close to tell if one is within that margin. Signs are counted likewise. A percentage is null where the mean size is within the margin. Agreement between methods doesn't show that they're right.", "quantities": [{"quantity": "the reaction's energy, in eV", "methods_and_checks": ["Plane-wave PAW DFT. rev-vdW-DF2 made the structures and vibrations, from starts that learned potentials proposed, and r²SCAN+rVV10, optB88-vdW and RPBE are single points on those structures. optB88-vdW is close kin to rev-vdW-DF2, so their agreement shows little, and RPBE has no dispersion, so it binds large fragments too weakly. A star marks what is adsorbed. Each fragment is alone in its cell on a clean face, where a film that grows is crowded and rough. Energies are electronic, with no zero-point energy unless they say so. Against 9 binding energies of H, O and small molecules on Ru, Rh and Ir, derived from measurements, the mean absolute error was 0.33 eV (29% of the mean size) in rev-vdW-DF2, 0.49 (43%) in r²SCAN+rVV10, 0.33 (29%) in optB88-vdW and 0.29 (25%) in RPBE. In rev-vdW-DF2, all of them were too strong. RPBE's error is mostly that of NH₃ and two alkanes, which it binds too weakly or not at all. In rev-vdW-DF2, 7 differences between them of over 0.2 eV (0.61 on average) were 25% off, and 100% had the right sign. So rev-vdW-DF2 missed our pass mark (0.2 eV and 25%, with differences under 50% off and 85% right in sign). Trends between faces are barely tested. No measured case had a halogen, a precursor or a large ligand, or was on Mo or a compound."], "members": [{"member": "Ni(111)", "rev-vdW-DF2": -0.08, "r²SCAN+rVV10": -0.16, "optB88-vdW": -0.02, "RPBE": -0.12}, {"member": "Rh(211)", "rev-vdW-DF2": -0.4, "r²SCAN+rVV10": -0.44, "optB88-vdW": -0.41, "RPBE": -0.41}], "agreement": {"margin": 0.05, "all methods but RPBE": {"on_each_member's_sign": {"agree": 1, "disagree": 0, "too_close_to_tell": 1}, "on_each_pair's_order": {"agree": 1, "disagree": 0}}, "all methods": {"on_each_member's_sign": {"agree": 1, "disagree": 0, "too_close_to_tell": 1}, "on_each_pair's_order": {"agree": 1, "disagree": 0}}, "r²SCAN+rVV10 against rev-vdW-DF2": {"on_each_member's_sign": {"agree": 2, "disagree": 0}, "on_each_pair's_order": {"agree": 1, "disagree": 0}, "mean_difference": -0.06, "mean_absolute_difference_as_percent_of_the_mean_size": 25.0, "mean_absolute_difference_in_changes_between_members_as_percent_of_their_mean_size": 12.5}, "optB88-vdW against rev-vdW-DF2": {"on_each_member's_sign": {"agree": 1, "disagree": 0, "too_close_to_tell": 1}, "on_each_pair's_order": {"agree": 1, "disagree": 0}, "mean_difference": 0.025, "mean_absolute_difference_as_percent_of_the_mean_size": 14.6, "mean_absolute_difference_in_changes_between_members_as_percent_of_their_mean_size": 21.9}, "RPBE against rev-vdW-DF2": {"on_each_member's_sign": {"agree": 2, "disagree": 0}, "on_each_pair's_order": {"agree": 1, "disagree": 0}, "mean_difference": -0.025, "mean_absolute_difference_as_percent_of_the_mean_size": 10.4, "mean_absolute_difference_in_changes_between_members_as_percent_of_their_mean_size": 9.4}}}, {"quantity": "the barrier, as the rise from the reactants to the highest of them, the top and the products, in eV", "methods_and_checks": ["Plane-wave PAW DFT. rev-vdW-DF2 made the structures and vibrations, from starts that learned potentials proposed, and r²SCAN+rVV10, optB88-vdW and RPBE are single points on those structures. optB88-vdW is close kin to rev-vdW-DF2, so their agreement shows little, and RPBE has no dispersion, so it binds large fragments too weakly. A star marks what is adsorbed. Each fragment is alone in its cell on a clean face, where a film that grows is crowded and rough. Energies are electronic, with no zero-point energy unless they say so. Against 15 barriers of small molecules on Ru, Rh, Ir and NiAl, derived from measurements (three are those of functionals that match molecular beams, one of them RPBE), the mean absolute error was 0.41 eV (46% of the mean size) in rev-vdW-DF2, 0.50 (55%) in r²SCAN+rVV10, 0.35 (39%) in optB88-vdW and 0.16 (18%) in RPBE. On average rev-vdW-DF2 put the 7 from the gas 0.56 eV (77%) too low, the 5 splittings on the surface 0.29 eV (31%) too low and the 3 recombinations 0.28 eV (22%) too high. In rev-vdW-DF2, 29 differences between them of over 0.2 eV (0.87 on average) were 58% off, and 86% had the right sign. So rev-vdW-DF2 missed our pass mark (0.2 eV and 25%, with differences under 50% off and 85% right in sign). RPBE met it. Trends between faces are barely tested. No measured case had a halogen, a precursor or a large ligand, or was on Mo or a silicide."], "members": [{"member": "Ni(111)", "rev-vdW-DF2": 1.47, "r²SCAN+rVV10": 1.36, "optB88-vdW": 1.53, "RPBE": 1.48}, {"member": "Rh(211)", "rev-vdW-DF2": 1.5, "r²SCAN+rVV10": 1.63, "optB88-vdW": 1.54, "RPBE": 1.6}], "agreement": {"margin": 0.05, "all methods but RPBE": {"on_each_member's_sign": {"agree": 2, "disagree": 0}, "on_each_pair's_order": {"agree": 0, "disagree": 0, "too_close_to_tell": 1}}, "all methods": {"on_each_member's_sign": {"agree": 2, "disagree": 0}, "on_each_pair's_order": {"agree": 0, "disagree": 0, "too_close_to_tell": 1}}, "r²SCAN+rVV10 against rev-vdW-DF2": {"on_each_member's_sign": {"agree": 2, "disagree": 0}, "on_each_pair's_order": {"agree": 0, "disagree": 0, "too_close_to_tell": 1}, "mean_difference": 0.01, "mean_absolute_difference_as_percent_of_the_mean_size": 8.1, "mean_absolute_difference_in_changes_between_members_as_percent_of_their_mean_size": null}, "optB88-vdW against rev-vdW-DF2": {"on_each_member's_sign": {"agree": 2, "disagree": 0}, "on_each_pair's_order": {"agree": 0, "disagree": 0, "too_close_to_tell": 1}, "mean_difference": 0.05, "mean_absolute_difference_as_percent_of_the_mean_size": 3.4, "mean_absolute_difference_in_changes_between_members_as_percent_of_their_mean_size": null}, "RPBE against rev-vdW-DF2": {"on_each_member's_sign": {"agree": 2, "disagree": 0}, "on_each_pair's_order": {"agree": 0, "disagree": 0, "too_close_to_tell": 1}, "mean_difference": 0.055, "mean_absolute_difference_as_percent_of_the_mean_size": 3.7, "mean_absolute_difference_in_changes_between_members_as_percent_of_their_mean_size": null}}}]}